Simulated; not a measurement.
{"formula": "La2Zn3", "space_group": "Fdd2", "property": "orbital make-up of the electronic states", "method": {"name": "r²SCAN, with Löwdin's projections of the states", "program": "our DFT code", "known_error": "In our tests on 61 crystals, our DFT code and VASP agreed within 0.05 eV on a centre and 1 point on a share nine times in ten, but another choice of orbitals often changes a share by 10 to 60% of itself, and typically moves a centre by 0.1 eV, or by 0.3 for an early metal's d and 0.7 for a metal's p."}, "notes": ["Our DFT code projects the states on free atoms' orbitals, made orthogonal by Löwdin's method, and our own script averages over energy, so counts and shares are approximate.", "A shell's centre is the mean energy of the middle 80% of its filled states, over all its element's atoms, and its marks are the means around their 10% and 90% points. Its count includes its share of the bonds, so a formally empty shell has one too.", "In our tests against measurement (in arXiv:1505.05245 and arXiv:2007.11150), r²SCAN put the d states of Zn and Cd 1.6 to 3.2 eV too high.", "Energies are from the Fermi level, and states are counted down to −12 eV, or −17 for La 5d and Zn 3d. A shell may have gaps between its marks, so its centre is a mean and needn't be a level. Weight in a distant band can pull a mark far out, and the centre too.", "Densities of states are of both spins, and are converged to about 5%, except beside narrow peaks and in dips. Those at the Fermi level are averaged over about 0.1 eV, so beside a steep edge they take in its tail.", "The rest of the states lies in shells that aren't named, such as most elements' outer s, or in no orbital, as between the atoms. Most metals' empty p shells aren't projected on, so their neighbours' counts and shares take in part of that weight.", "The d shell of La is wide enough to take in part of the neighbours' states, so its weight in the filled states and at the Fermi level can be too high.", "The f shell of La is empty in the free atom, so its count is mixed in from other states, and its weight in the filled states and at the Fermi level depends much on the projection."], "caution": "The crystal's structure or ground state is in some doubt; see the notes after the results.", "structure": {"cell": {"a": 9.843, "b": 16.199, "c": 5.961}, "sites": [["La", "16b", 0.0848, 0.2032, 0], ["Zn", "8a", 0, 0, 0.2334], ["Zn", "16b", 0.0827, 0.1251, 0.4923]], "relaxed_in": "r²SCAN", "starting_structure": "a guess, made by putting other elements into a known structure and scaling its cell"}, "values": {"filled_shells": {"La 5d": {"electrons_per_atom": 2.7, "centre_eV": -1.43, "lower_mark_eV": -5.1, "upper_mark_eV": -0.1}, "La 4f": {"electrons_per_atom": 0.2, "centre_eV": -0.94, "lower_mark_eV": -4.4, "upper_mark_eV": -0.1}, "Zn 3d": {"electrons_per_atom": 9.9, "centre_eV": -7.18, "lower_mark_eV": -7.5, "upper_mark_eV": -6.8}}, "states_at_the_fermi_level_per_eV_per_atom": 0.99, "mean_states_per_eV_per_atom_in_ranges_from_the_fermi_level": {"−1.5 to 0 eV": 0.76, "−0.3 to 0 eV": 1.15, "0 to 0.3 eV": 0.72, "0 to 1.5 eV": 0.81}, "shares_at_the_fermi_level_percent": {"La 5d": 64, "La 4f": 6, "Zn 3d": 1, "the rest": 28}, "states_at_the_fermi_level_per_eV_per_atom_of_its_element": {"La 5d": 1.59, "La 4f": 0.16, "Zn 3d": 0.014}}, "ground_state": {"method": "r²SCAN", "program": "our DFT code", "energy_above_hull_meV_per_atom": 67, "magnetic_order": "none"}, "notes_on_the_results": {"notes": ["Within 1.5 eV of the Fermi level the density of states, per eV and atom and averaged over about 0.1 eV, is highest (1.26) at +0.85 eV. It stays above half of that from +0.33 to +1.23 eV. Within 1.5 eV of the Fermi level it is lowest (0.33) at +1.40 eV.", "The remaining notes are on the crystal's structure and ground state.", "The crystal's relaxation moved far from the starting structure.", "Another structure of this formula, one from Alexandria in space group Cmcm, lies 33 meV per atom below the crystal."]}, "run_times": {"this_property": ["Our DFT code, r²SCAN single point with density of states (10 atoms, 7×7×7 k-mesh, 14×14×14 k-mesh for the density of states): 52 s on 16 vCPUs (AMD EPYC)."]}}